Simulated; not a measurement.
{"subject": "Diffusion of one Al adatom on Al(111) with Ir in a quarter of its top layer", "series": ["Adatoms on Al(111) with Ir in a quarter of its top layer, in which the adatom changes", "Al adatoms on Al(111), with a solute in a quarter of its top layer, in which the solute changes"], "substrate": "The cell has Al₆₀Ir₄ and one adatom, in 11.28 × 11.28 Å at 60°, and is 22.4 Å high. It was cut from the fcc crystal (a = 3.990 Å in r²SCAN+rVV10), with close-packed rows along x, and its lowest 32 atoms are held. The added element's arrangement is a chosen model, p(2×2), and wasn't compared with others, such as mixed, clustered or misfitted ones. The clean slab was relaxed in each semilocal method, also from one random shake, which found nothing lower by over 0.02 eV. No other reconstruction was tried, whatever the real face does.", "method": {"r²SCAN+rVV10": "Plane-wave PAW in the DFT code, with a cutoff of 570 eV (the middle of a smooth one), 3 × 3 k-points centred on Γ, Gaussian smearing of 0.15 eV extrapolated to zero, and a dipole correction. Sites and saddles were run without spin, unless a test of each found a lower magnetic state. Each site and saddle is converged to 0.03 eV/Å on DFT's own forces, and each saddle's DFT curvature along its path is negative or nearly zero, unless a doubt says otherwise. Forces had an SCF tolerance of 1e-6 eV an atom, which is looser than the default. Each energy had the default, and the program's search for lower electronic states.", "PBEsol": "Converged in the same way at its own lattice constant (+0.6%), with a cutoff of 420 eV. r²SCAN+rVV10's points didn't give its barriers, so it had a search of its own, from those paths.", "RPBE": "Converged in the same way at its own lattice constant (+1.9%), with a cutoff of 420 eV. r²SCAN+rVV10's points didn't give its barriers, so it had a search of its own, from those paths.", "search": "The learned potential PET-MAD-S v1.6.0, corrected to this case's 54 r²SCAN+rVV10 points, proposed the structures. From 9 unlike places it found 2 sites and traced 2 paths between sites, and 5 exchanges with one surface atom, of which DFT followed the lowest if it came within about 0.6 eV of the hops. Every energy here is DFT's, but which sites a saddle joins, and the stability of each point in other directions, rest on that corrected potential.", "left_out": "The energies have no zero-point or thermal part, and no spin–orbit coupling. The cell is neutral, and the surface has no defects but those named."}, "known_errors": ["No measurement on a strained, capped, alloyed or partly covered metal was compared. Against 87 measured barriers on flat faces, mostly of metals, r²SCAN+rVV10's median error is 26% (0.08 eV), more often too high than too low, which misses our mark of 20%. Between cases that share an adatom or a substrate and differ by over 0.1 eV, it has the right order in 169 of 186 pairs, with a mean error of 47% of the mean difference. The measurements have errors too, and those of different laboratories sometimes differ severalfold. On the 67 that all three have, the median errors are 25% in r²SCAN+rVV10, 26% in PBEsol and 19% in RPBE.", "Against 26 measured adsorption energies of metal atoms, nearly all on metals, r²SCAN+rVV10's median error is 26% (0.53 eV; always guessing the measured median gives 15%), and it binds too strongly in 21. That misses our mark of 10%.", "A harder search from other starts, begun on another potential, was made for 24 random cases of this sort. It changed none of 31 barriers by over 0.03 eV, and 2 more had a value in only one of the searches. Rearranged structures are only met by chance, and it met one over 0.1 eV below the usual search's lowest in 1 of those cases. In one its lowest site was 1.6 eV (20%) higher.", "In 15 random cases on flat metals, two more layers with a finer k-mesh and more vacuum changed barriers by a mean of 0.01 eV (2% of their mean size) and at most 0.03 eV, and adsorption energies by a mean of 0.04 eV (1% or less of their mean size) and at most 0.14 eV. In 1 case the larger cell gave no barrier. In one more the two cells' lowest sites were unlike structures, 2.8 eV apart.", "In 11 random cases on flat metals, a wider cell changed barriers by a mean of 0.01 eV (3% of their mean size) and at most 0.07 eV, and adsorption energies by a mean of 0.04 eV (1% of their mean size) and at most 0.11 eV. In one more the two cells' lowest sites were unlike structures, 1.1 eV apart."], "meanings": "An adsorption energy is from the clean slab and the free atom, and is negative where the atom binds. A barrier for hopping is the highest saddle on the lowest route that was found from the adatom's lowest site to a copy of it, less that site's energy. A structure counts as rearranged, and not as a site, if an atom of the slab has left its place, or if the adatom lies over 2 Å below where it would touch the slab from above (by covalent radii). In an exchange the adatom takes a surface atom's place, and that atom becomes the adatom. Its barrier also counts from the lowest site.", "doubts": ["Some of these results are doubtful; see the notes after them."], "energies_eV": {"barrier for exchange with a surface atom": {"r²SCAN+rVV10": 0.105}, "adsorption energy": {"r²SCAN+rVV10": -2.588}, "adsorption energy in the rearranged structure": {"r²SCAN+rVV10": -5.157}}, "not_found": ["PBEsol has no barrier for hopping in the easiest direction, as the starts that were followed sank or reacted on the learned potential. That is no proof that DFT has no site on the surface.", "RPBE has no barrier for hopping in the easiest direction, as the starts that were followed sank or reacted on the learned potential. That is no proof that DFT has no site on the surface.", "The barrier for hopping in the easiest direction isn't given in r²SCAN+rVV10, as r²SCAN+rVV10's lowest route shares its saddle with a downhill exchange, so the atom may be trapped on the way. That route's top lies 0.10 eV above the site.", "The energy after an exchange from the adatom's lowest site isn't given in r²SCAN+rVV10, as a structure that it uses has a whole endless row of the surface slid along, which only so small a cell allows."], "rates_per_second": {"about": "At 25, 100, 250 and 400 °C, for crossing one copy of that saddle from the site that its barrier counts from, by transition-state theory with no tunnelling or recrossing. Every method takes r²SCAN+rVV10's prefactors, which treat the adatom alone, on a held slab, as a quantum harmonic oscillator. The prefactors haven't been checked against measurements, and an error of 0.1 eV in a barrier changes a rate 49-fold at 25 °C and 5.6-fold at 400 °C.", "exchange with a surface atom": {"prefactor": "2.5e12, 2.5e12, 2.5e12, 2.5e12 (from vibrations of 3.6, 3.6 and 6.6 THz at the site, and 5.1 and 6.5 THz across the saddle)", "note": "The barrier is under 3 kT from 250 °C in r²SCAN+rVV10. The motion is then no longer by separate hops, and the rate is only a scale.", "r²SCAN+rVV10": "4.3e10, 9.7e10, 2.5e11, 4.1e11"}}, "routes_in_r²SCAN+rVV10": {"barrier for exchange with a surface atom": "On the corrected potential the Ir atom that is pushed out ends 5.6 Å from where the adatom was."}, "sites_and_saddles_in_r²SCAN+rVV10": {"lowest site": {"place": "an hcp hollow (above an atom of the second layer)", "nearest_neighbours_A": "3 Al at 2.69", "height_over_the_clean_slab's_outermost_atom_A": 2.19, "most_displaced_atom_of_the_slab": "Ir, by 0.09 Å", "adatom's_Hirshfeld_moment_muB": 0.0, "change_in_the_work_function_eV": 0.07, "atoms_around_the_adatom_A": "Al 0.00 0.00 0.00; Al -1.42 0.82 -2.13; Al 1.43 0.82 -2.13; Al 0.00 -1.65 -2.12; Ir -2.90 -1.67 -2.49; Ir 2.90 -1.67 -2.49; Ir 0.00 3.35 -2.49"}, "saddle of the hop, whose barrier isn't given": {"energy_over_the_lowest_site_eV": 0.105, "place": "a bridge", "nearest_neighbours_A": "2 Al at 2.61, 1 Al at 3.15, 1 Ir at 3.36", "height_over_the_clean_slab's_outermost_atom_A": 2.12, "most_displaced_atom_of_the_slab": "Al, by 0.14 Å", "adatom's_Hirshfeld_moment_muB": 0.0, "change_in_the_work_function_eV": 0.07, "adatom's_rough_share_of_the_motion_along_the_path": 0.93, "atoms_around_the_adatom_A": "Al 0.00 0.00 0.00; Al -1.52 -0.14 -2.11; Al 1.53 -0.14 -2.11; Al 0.01 -2.44 -1.99; Ir 0.00 2.38 -2.37; Al -2.85 2.38 -2.12; Al 2.85 2.38 -2.12"}, "end of the exchange": {"energy_over_the_lowest_site_eV": -2.437, "nearest_neighbours_A": "1 Ir at 2.45, 1 Al at 2.57", "height_over_the_clean_slab's_outermost_atom_A": 0.29, "most_displaced_atom_of_the_slab": "Ir, by 2.52 Å, with its neighbours 1 Al at 2.45, 1 Al at 2.48, 1 Al at 2.50, 1 Al at 2.54, 1 Al at 2.56, 1 Al at 2.57, 1 Al at 2.66, 1 Al at 2.76 Å", "place": "in the place of the atom that it pushed out", "adatom's_Hirshfeld_moment_muB": 0.0, "change_in_the_work_function_eV": -0.16, "atoms_around_the_adatom_A": "Al 0.00 0.00 0.00; Ir 0.97 2.18 -0.52; Al -1.57 -2.04 -0.08; Al 2.76 0.11 -0.23; Al 1.46 -2.40 -0.18; Al 1.01 -0.83 -2.51; Al -0.47 1.73 -2.48; Al -1.79 -0.70 -2.50; Al -1.28 3.33 -0.07; Al -3.68 0.00 -0.23; Al 2.43 1.68 -2.54; Al -0.45 -3.21 -2.47"}, "other site 1": {"energy_over_the_lowest_site_eV": 0.073, "place": "an fcc hollow (above no atom of the second layer)", "nearest_neighbours_A": "3 Al at 2.72", "height_over_the_clean_slab's_outermost_atom_A": 2.2, "most_displaced_atom_of_the_slab": "Al, by 0.06 Å", "adatom's_Hirshfeld_moment_muB": 0.0, "change_in_the_work_function_eV": 0.1, "atoms_around_the_adatom_A": "Al 0.00 0.00 0.00; Al 0.00 1.68 -2.14; Al -1.46 -0.83 -2.14; Al 1.45 -0.84 -2.14; Ir 2.87 1.66 -2.50; Ir -2.88 1.66 -2.50; Ir 0.00 -3.32 -2.50"}, "rearranged structure": {"energy_over_the_lowest_site_eV": -2.569, "nearest_neighbours_A": "1 Ir at 2.47, 1 Al at 2.58, 1 Al at 2.72, 1 Al at 2.73", "height_over_the_clean_slab's_outermost_atom_A": 0.46, "most_displaced_atom_of_the_slab": "Al, by 1.62 Å, with its neighbours 1 Ir at 2.50, 1 Al at 2.62, 1 Al at 2.66, 1 Al at 2.73, 1 Al at 2.76 Å", "adatom's_Hirshfeld_moment_muB": 0.0, "change_in_the_work_function_eV": -0.18, "atoms_around_the_adatom_A": "Al 0.00 0.00 0.00; Ir -2.09 -1.14 -0.63; Al 0.49 2.53 0.18; Al 2.13 -1.69 0.08; Al -0.46 -2.66 0.43; Al 2.61 0.98 -0.21; Al -0.04 -1.87 -2.30; Al 1.24 0.61 -2.63; Al -1.52 0.52 -2.61; Al -2.87 1.24 -0.31; Al -0.10 2.96 -2.70"}}, "clean_surface": {"work_function_eV": {"r²SCAN+rVV10": 4.21, "PBEsol": 4.18, "RPBE": 4.04}, "top_layer's_d_band_centre_from_the_Fermi_level_eV": {"r²SCAN+rVV10": {"Ir": -2.19}}}, "free_atom": {"moment_muB": {"r²SCAN+rVV10": 1.0, "PBEsol": 1.0, "RPBE": 1.0}}, "notes_on_the_results": {"doubts": ["r²SCAN+rVV10 converged on a lower minimum than the one given, which the search's last paths don't include, so it may have missed a lower site.", "The search met a structure in which the atom has gone beneath the surface, or displaced or reacted with its atoms, and which is 2.57 eV lower in r²SCAN+rVV10. So any barriers are those of a metastable adatom, and the barrier to that structure, which wasn't calculated, may be lower."]}, "run_times": ["r²SCAN+rVV10 relaxation of a bulk metal in the DFT code (1 atoms): 7 s on 8 vCPUs (AMD EPYC).", "r²SCAN+rVV10 relaxation of a clean slab (64 atoms): 178 s on 16 vCPUs (AMD EPYC).", "search for sites and paths on the learned potential PET-MAD-S v1.6.0 (65 atoms): 737 s on 8 vCPUs (AMD EPYC).", "r²SCAN+rVV10 single points that steer the search in the DFT code, 6 runs (65 atoms): 62 to 171 s each on 16 vCPUs (AMD EPYC, AMD EPYC 9755, Intel Xeon).", "search for sites and paths on the learned potential PET-MAD-S v1.6.0, corrected to the DFT points so far, 15 runs (65 atoms): 130 to 1,618 s each on 8 vCPUs (AMD EPYC, Intel Xeon).", "r²SCAN+rVV10 points that settle a minimum, and its search for lower states, in the DFT code, 5 runs (65 atoms): 234 to 1,078 s each on 16 vCPUs (AMD EPYC, Intel Xeon).", "r²SCAN+rVV10 points that settle a saddle, and its search for lower states, in the DFT code, 3 runs (65 atoms): 230 to 356 s each on 16 vCPUs (AMD EPYC, Intel Xeon).", "r²SCAN+rVV10 single point of a clean slab, with the search for lower states, in the DFT code (64 atoms): 479 s on 16 vCPUs (Intel Xeon).", "r²SCAN+rVV10 states of a free atom in the DFT code (1 atoms): 332 s on 8 vCPUs (AMD EPYC).", "r²SCAN+rVV10 single points for the adatom's vibrations in the DFT code, 2 runs (65 atoms): 105 to 157 s each on 16 vCPUs (AMD EPYC, AMD EPYC 9755).", "PBEsol relaxation of a bulk metal in the DFT code (1 atoms): 5 s on 8 vCPUs (AMD EPYC).", "PBEsol relaxation of a clean slab, 2 runs (64 atoms): 12 to 97 s each on 16 vCPUs (AMD EPYC 9755).", "PBEsol single point of a clean slab, with the search for lower states, in the DFT code (64 atoms): 122 s on 16 vCPUs (AMD EPYC 9755).", "PBEsol states of a free atom in the DFT code (1 atoms): 65 s on 8 vCPUs (AMD EPYC).", "PBEsol points that settle a minimum, and its search for lower states, in the DFT code, 5 runs (65 atoms): 76 to 374 s each on 16 vCPUs (AMD EPYC, Intel Xeon).", "PBEsol points that settle a saddle, and its search for lower states, in the DFT code, 5 runs (65 atoms): 67 to 113 s each on 16 vCPUs (AMD EPYC, Intel Xeon).", "PBEsol single points that steer the search in the DFT code, 2 runs (65 atoms): 21 to 37 s each on 16 vCPUs (AMD EPYC, Intel Xeon).", "RPBE relaxation of a bulk metal in the DFT code (1 atoms): 6 s on 8 vCPUs (AMD EPYC).", "RPBE relaxation of a clean slab, 2 runs (64 atoms): 13 to 107 s each on 16 vCPUs (AMD EPYC 9755).", "RPBE single point of a clean slab, with the search for lower states, in the DFT code (64 atoms): 130 s on 16 vCPUs (AMD EPYC 9755).", "RPBE states of a free atom in the DFT code (1 atoms): 41 s on 8 vCPUs (AMD EPYC).", "RPBE points that settle a minimum, and its search for lower states, in the DFT code, 12 runs (65 atoms): 84 to 429 s each on 16 vCPUs (AMD EPYC, Intel Xeon).", "RPBE points that settle a saddle, and its search for lower states, in the DFT code, 6 runs (65 atoms): 56 to 232 s each on 16 vCPUs (AMD EPYC, Intel Xeon).", "RPBE single points that steer the search in the DFT code, 3 runs (65 atoms): 28 to 148 s each on 16 vCPUs (Intel Xeon)."]}